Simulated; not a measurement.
{"material": "Ni₄B₃ on AlGaSb₂(001)", "family": "metallic compounds on III–V and II–VI semiconductors", "design": {"semiconductor": "AlGaSb2", "face": "(001)", "contact": "Ni4B3"}, "name": "Ni₄B₃ on AlGaSb₂(001)", "semiconductor": "AlGaSb2", "semiconductor_face": "(001)", "contact": "Ni4B3", "contact_structure": "relaxed from COD 1510942", "contact_space_group": "C2/c", "spin": "none, so any magnetic order is left out", "terminating_element": null, "segregated_element": null, "method": "Periodic cells of alternating semiconductor and contact, each with two interfaces and its own orientation of the contact, which takes the strain. The learned potential PET-MAD chose each cell's endings and arrangement. Our DFT code then relaxed all but the semiconductor's middle in r²SCAN (PAW, 480 eV). A barrier joins r²SCAN's Fermi level to the bulk's HSE06 band edges through the electrostatic potential in that middle, with spin–orbit coupling in the valence edge. It and the interface energy are means of the cell's two interfaces. The interface energy is against the bulk semiconductor and the strained contact, whose strain energy is the learned potential's, at the chemical potentials given, which are in the middle of any range that is left free, and against the pure element for any added atoms. That with no reservoir has each cell at the potentials that favour it least, of those that the two crystals allow with the difference between the two mixed elements held as given. A relaxation has settled once its forces are under 0.12 eV/Å and the next step promises under 0.03 eV, or once they are under 0.35 eV/Å and two steps have gained under 0.03 eV.", "check_against_measurements": {"summary": "This method failed its comparison with measurements on such contacts. Against 47 published barriers of cleanly laid contacts on III–V crystals, nearly all pure metals and two on an antimony-covered face, it was 0.30 eV off (root mean square), and 0.19 eV too low on average. The difference between two contacts on one crystal was 0.22 eV off, which is worse than the 0.17 eV of predicting none, though the difference between two semiconductors under one metal did beat that. These compounds, the ordered alloys and interface energies are unchecked. So these values are this method's, and aren't known to be a real contact's.", "properties": {}}, "notes": ["every interface is clean and at 0 K; the search lets the outer 3 to 4 Å of each crystal mix, which for a reactive metal can take up most or all of the contact, as that may be only 11 Å thick", "the search is short and can miss the lowest arrangement, and the barriers have no image lowering or band bending", "the k-mesh is shifted to leave out the zone's centre, so states at a band's very edge aren't sampled; a negative barrier means that the Fermi level lies in the band, and its size is rough", "VASP supplied the band edges' small steps from the k-mesh to the true extrema, and the spin–orbit shift", "the two mixed elements' chemical potentials differ as the energies of formation of AlSb and GaSb do, or as nearly as the contact allows", "AlGaSb₂ is an ordered crystal, which stands for the alloy with equal parts", "a parent compound's calculated gap is 0.2 to 0.4 eV too narrow, so this crystal's is probably narrower than the real alloy's"], "caution": "Some of these results are doubtful; see the notes after them.", "electron_barrier_eV": 0.46, "hole_barrier_eV": 0.39, "hse06_band_gap_eV": 0.85, "interface_energy_J_per_m2": 1.06, "interface_energy_with_no_reservoir_J_per_m2": 1.39, "values_are": "means over the cells", "cells_without_a_result": 0, "barrier_standard_error_eV": 0.08, "barrier_standard_error_is": "from the 0.14 eV by which such a contact's cells usually scatter", "chemical_potentials_against_the_elements_eV": {"Al": -0.3, "Ga": -0.23, "Sb": -0.23, "Ni": -0.24, "B": -0.33}, "cells": [{"contact_face": "(001)", "contact_strains_percent": [6.7, -0.3], "area_angstrom2": 114.0, "formula": "Al31B62Ga25Ni99Sb48", "electron_barrier_eV": 0.46, "hole_barrier_eV": 0.39, "interface_energy_J_per_m2": 0.87, "rough_electron_barriers_at_the_semiconductors_upper_and_lower_faces_from_the_field_in_its_middle_eV": [0.58, 0.33], "depth_of_the_deepest_atom_whose_bonding_differs_from_the_bulks_angstrom": 4.6, "k_mesh": [4, 2, 1], "largest_force_eV_per_angstrom": 0.058, "relaxation_settled": true, "thickest_mixed_layer_angstrom": 0.8, "contact_atoms": 161, "contact_atoms_over_3.6_angstrom_from_the_semiconductors": 93, "structure_from_the_learned_potential": {"lattice_angstrom": [[4.358, 8.716, 0.0], [-8.716, 8.716, 0.0], [-0.941, -3.262, 37.649]], "species": ["Ni", "Ni", "Ni", "Ni", "Ni", "Ni", "Ni", "B", "B", "B", "B", "B", "B", "B", "Ni", "Ni", "Ni", "Ni", "Ni", "Ni", "Ni", "B", "B", "B", "Ni", "Ni", "B", "Ni", "Ni", "B", "B", "B", "Ni", "Ni", "Ni", "Ni", "Ni", "Ni", "Ni", "Ni", "Ni", "Ni", "Al", "Al", "Al", "Al", "Al", "Al", "Al", "Ni", "Sb", "Sb", "Sb", "Sb", "Sb", "Sb", "Ga", "Ga", "Ga", "Ga", "Ga", "Ga", "Sb", "Sb", "Sb", "Sb", "Sb", "Sb", "Al", "Al", "Al", "Al", "Al", "Al", "Sb", "Sb", "Sb", "Sb", "Sb", "Sb", "Ga", "Ga", "Ga", "Ga", "Ga", "Ga", "Sb", "Sb", "Sb", "Sb", "Sb", "Sb", "Al", "Al", "Al", "Al", "Al", "Al", "Sb", "Sb", "Sb", "Sb", "Sb", "Sb", "Ga", "Ga", "Ga", "Ga", "Ga", "Ga", "Sb", "Sb", "Sb", "Sb", "Sb", "Sb", "Al", "Al", "Al", "Al", "Al", "Al", "Sb", "Sb", "Sb", "Sb", "Sb", "Sb", "Ga", "Ga", "Ga", "Ga", "Ga", "Ga", "Sb", "Sb", "Sb", "Sb", "Sb", "Sb", "Ga", "Al", "Al", "Al", "Al", "Al", "Al", "Ni", "Ni", "Ni", "Ni", "Ni", "Ni", "Ni", "Ni", "Ni", "B", "Ni", "B", "B", "Ni", "Ni", "B", "B", "Ni", "B", "Ni", "Ni", "Ni", "Ni", "Ni", "Ni", "Ni", "Ni", "B", "B", "B", "B", "B", "B", "B", "Ni", "Ni", "Ni", "Ni", "Ni", "Ni", "Ni", "B", "B", "B", "B", "B", "B", "B", "Ni", "Ni", "Ni", "Ni", "Ni", "Ni", "Ni", "Ni", "Ni", "Ni", "Ni", "Ni", "Ni", "Ni", "B", "B", "B", "B", "B", "B", "B", "Ni", "Ni", "Ni", "Ni", "Ni", "Ni", "Ni", "B", "B", "B", "B", "B", "B", "B", "Ni", "Ni", "Ni", "Ni", "Ni", "Ni", "Ni", "B", "B", "B", "B", "B", "B", "B", "Ni", "Ni", "Ni", "Ni", "Ni", "Ni", "Ni", "Ni", "Ni", "Ni", "Ni", "Ni", "Ni", "Ni", "B", "B", "B", "B", "B", "B", "B"], "cartesian_positions_angstrom": [[-0.929, 1.333, -14.037], [-3.45, 14.982, -14.034], [-4.612, 8.874, -13.997], [-2.789, 5.099, -13.986], [0.314, 7.529, -13.997], [-6.534, 12.546, -14.002], [-1.555, 11.269, -13.948], [-6.626, 8.0, -13.739], [1.503, 9.254, -13.669], [-0.343, 13.004, -13.638], [0.279, 3.002, -13.632], [-5.343, 14.199, -13.623], [-1.607, 6.753, -13.538], [-3.437, 10.473, -13.423], [-5.111, 6.365, -13.422], [1.104, 11.384, -13.386], [2.919, 7.559, -13.42], [-0.194, 5.074, -13.391], [-6.924, 10.116, -13.396], [-3.97, 12.504, -13.323], [-2.065, 8.818, -13.307], [-2.498, 15.456, -12.378], [0.075, 1.667, -12.337], [-0.576, 11.764, -12.256], [-0.001, 9.585, -12.251], [-3.829, 17.071, -12.277], [1.283, 7.995, -12.272], [-1.918, 13.336, -12.241], [1.844, 5.778, -12.209], [-1.842, 5.421, -12.204], [-5.606, 12.912, -12.168], [-3.727, 9.124, -12.102], [-1.248, 3.319, -12.078], [-5.668, 8.324, -11.956], [-3.085, 7.051, -11.976], [2.589, 9.555, -11.831], [-3.731, 4.674, -11.772], [-4.938, 10.802, -11.803], [-4.327, 14.6, -11.803], [1.313, 3.29, -11.779], [-0.463, 7.078, -11.754], [-2.305, 10.838, -11.66], [-0.057, 4.928, -10.852], [1.201, 11.215, -10.844], [-3.701, 12.591, -10.774], [-6.964, 9.835, -10.777], [2.918, 7.461, -10.752], [-5.462, 6.318, -10.732], [-1.776, 8.709, -10.715], [-4.089, 8.576, -10.119], [-0.483, 2.309, -9.63], [-3.658, 15.143, -9.282], [0.59, 6.957, -9.286], [-3.194, 6.214, -9.369], [-5.013, 10.799, -9.103], [-0.715, 10.964, -9.13], [-4.395, 4.424, -7.663], [-4.301, 8.526, -7.718], [-4.354, 13.102, -7.676], [0.012, 0.011, -7.819], [0.004, 4.517, -7.812], [-0.031, 8.919, -7.596], [-2.179, 13.075, -6.152], [-6.537, 8.716, -6.152], [2.179, 4.358, -6.152], [2.179, 8.716, -6.152], [-2.179, 4.358, -6.152], [-2.179, 8.716, -6.152], [-2.179, 10.896, -4.608], [-6.537, 6.537, -4.608], [-6.537, 10.896, -4.608], [2.179, 6.537, -4.608], [-2.179, 2.179, -4.608], [-2.179, 6.537, -4.608], [0.0, 10.896, -3.064], [-4.358, 6.537, -3.064], [-4.358, 10.896, -3.064], [-4.358, 15.254, -3.064], [0.0, 2.179, -3.064], [0.0, 6.537, -3.064], [-4.358, 4.358, -1.532], [-4.358, 8.716, -1.532], [-4.358, 13.075, -1.532], [0.0, 0.0, -1.532], [0.0, 4.358, -1.532], [0.0, 8.716, -1.532], [-2.179, 13.075, 0.0], [-6.537, 8.716, 0.0], [2.179, 4.358, 0.0], [2.179, 8.716, 0.0], [-2.179, 4.358, 0.0], [-2.179, 8.716, 0.0], [-2.179, 10.896, 1.544], [-6.537, 6.537, 1.544], [-6.537, 10.896, 1.544], [2.179, 6.537, 1.544], [-2.179, 2.179, 1.544], [-2.179, 6.537, 1.544], [0.0, 10.896, 3.088], [-4.358, 6.537, 3.088], [-4.358, 10.896, 3.088], [-4.358, 15.254, 3.088], [0.0, 2.179, 3.088], [0.0, 6.537, 3.088], [-4.358, 4.358, 4.62], [-4.358, 8.716, 4.62], [-4.358, 13.075, 4.62], [0.0, 0.0, 4.62], [0.0, 4.358, 4.62], [0.0, 8.716, 4.62], [-2.179, 13.075, 6.152], [-6.537, 8.716, 6.152], [2.179, 4.358, 6.152], [2.179, 8.716, 6.152], [-2.179, 4.358, 6.152], [-2.179, 8.716, 6.152], [-2.172, 10.915, 7.657], [-6.568, 6.551, 7.739], [-6.534, 10.87, 7.726], [2.192, 6.567, 7.694], [-2.202, 2.142, 7.655], [-2.226, 6.535, 7.688], [-0.006, 10.774, 9.195], [-0.013, 6.741, 9.181], [-0.063, 2.013, 9.223], [-4.29, 10.85, 9.249], [-4.374, 6.574, 9.314], [-4.396, 15.281, 9.328], [-0.12, 4.416, 10.317], [-4.238, 4.229, 10.631], [-3.296, 8.736, 10.694], [-4.462, 13.032, 10.768], [-0.702, 8.799, 10.937], [-8.59, 8.652, 11.058], [1.784, 3.793, 12.002], [-2.06, 4.718, 12.057], [2.03, 8.367, 12.482], [-5.59, 6.634, 12.898], [-1.181, 12.205, 12.984], [-4.187, 9.786, 13.119], [-3.884, 13.406, 13.132], [-0.175, 9.432, 13.505], [-7.97, 8.272, 13.546], [-2.87, 6.817, 13.682], [2.095, 5.743, 13.677], [-1.029, 2.875, 13.68], [-6.452, 10.931, 14.23], [-2.98, 11.434, 14.656], [-5.91, 8.665, 14.674], [1.988, 10.009, 14.663], [-4.255, 5.027, 14.691], [0.765, 4.019, 14.657], [-4.689, 15.147, 14.748], [-1.027, 7.608, 14.806], [-1.576, 5.043, 14.836], [1.57, 7.607, 14.989], [0.249, 5.97, 15.086], [-0.295, 11.235, 15.128], [-2.835, 3.363, 15.102], [3.441, 8.422, 15.129], [0.295, 1.341, 15.167], [-3.337, 8.733, 15.209], [-1.532, 9.562, 15.243], [-4.619, 7.051, 15.236], [-2.159, 15.028, 15.288], [-3.359, 13.406, 15.28], [-5.207, 12.714, 15.271], [-1.138, 3.017, 16.207], [-4.853, 10.453, 16.228], [-2.936, 6.606, 16.294], [1.968, 5.554, 16.251], [-7.933, 8.01, 16.296], [-1.716, 12.884, 16.334], [0.161, 9.176, 16.329], [-6.724, 9.633, 16.516], [0.053, 4.669, 16.499], [1.317, 10.858, 16.557], [3.183, 7.19, 16.576], [-3.68, 12.124, 16.604], [-4.905, 5.861, 16.623], [-1.792, 8.353, 16.658], [-7.145, 11.674, 16.737], [-3.438, 4.224, 16.847], [-2.224, 10.495, 16.856], [2.776, 9.249, 16.85], [-0.314, 6.721, 16.893], [-5.271, 8.018, 16.897], [-4.036, 14.307, 16.926], [-3.902, 10.865, 17.975], [2.955, 5.923, 17.973], [1.113, 9.641, 18.004], [-0.743, 13.357, 18.01], [-6.969, 8.393, 17.987], [-0.11, 3.411, 17.905], [-1.998, 7.116, 18.019], [-3.332, 8.788, 18.333], [-5.239, 12.548, 18.243], [1.628, 7.559, 18.304], [-0.25, 11.276, 18.3], [-2.079, 15.024, 18.318], [0.387, 1.328, 18.253], [-1.484, 5.038, 18.314], [-5.812, 10.075, 18.501], [1.047, 5.079, 18.487], [-0.818, 8.798, 18.579], [-2.715, 12.537, 18.569], [-4.564, 16.297, 18.549], [-2.057, 2.58, 18.49], [-3.922, 6.311, 18.554], [-5.248, 7.978, 18.881], [-7.139, 11.718, 18.769], [-0.292, 6.699, 18.883], [-2.157, 10.453, 18.858], [-4.03, 14.195, 18.883], [2.829, 9.224, 18.85], [-3.383, 4.217, 18.859], [-3.814, 10.818, 19.997], [3.025, 5.861, 19.991], [1.184, 9.622, 20.001], [-0.689, 13.331, 20.002], [-6.919, 8.378, 19.983], [-0.063, 3.391, 19.943], [-1.942, 7.102, 20.034], [-2.33, 9.197, 20.25], [-4.199, 12.933, 20.212], [2.652, 7.973, 20.211], [0.786, 11.701, 20.228], [-5.437, 6.719, 20.222], [-7.331, 10.462, 20.174], [-0.453, 5.466, 20.247], [-4.259, 8.387, 20.607], [-6.141, 12.117, 20.523], [0.707, 7.175, 20.57], [-1.152, 10.883, 20.563], [-3.013, 14.631, 20.562], [-0.522, 0.938, 20.552], [-2.402, 4.663, 20.591], [-4.432, 11.782, 21.635], [2.43, 6.824, 21.638], [0.565, 10.553, 21.668], [-1.282, 14.286, 21.663], [-7.521, 9.303, 21.654], [-0.68, 4.295, 21.655], [-2.551, 8.037, 21.706], [-5.646, 10.114, 22.065], [1.193, 5.146, 22.012], [-0.675, 8.875, 22.046], [-2.541, 12.608, 22.015], [-4.408, 16.35, 22.036], [-1.924, 2.654, 22.045], [-3.761, 6.379, 22.08], [-2.979, 10.048, 22.219], [-4.844, 13.794, 22.196], [1.993, 8.839, 22.199], [0.114, 12.575, 22.204], [-6.108, 7.597, 22.171], [0.738, 2.603, 22.154], [-1.118, 6.324, 22.236], [-4.243, 8.377, 22.645], [-6.12, 12.145, 22.543], [0.741, 7.192, 22.577], [-1.109, 10.908, 22.568], [-2.956, 14.656, 22.562], [-0.493, 0.94, 22.572], [-2.382, 4.673, 22.626]]}, "structure_relaxed_in_r2scan": {"lattice_angstrom": [[4.358, 8.716, 0.0], [-8.716, 8.716, 0.0], [-0.93, -3.285, 37.642]], "species": ["Ni", "Ni", "Ni", "Ni", "Ni", "Ni", "Ni", "B", "B", "B", "B", "B", "B", "B", "Ni", "Ni", "Ni", "Ni", "Ni", "Ni", "Ni", "B", "B", "B", "Ni", "Ni", "B", "Ni", "Ni", "B", "B", "B", "Ni", "Ni", "Ni", "Ni", "Ni", "Ni", "Ni", "Ni", "Ni", "Ni", "Al", "Al", "Al", "Al", "Al", "Al", "Al", "Ni", "Sb", "Sb", "Sb", "Sb", "Sb", "Sb", "Ga", "Ga", "Ga", "Ga", "Ga", "Ga", "Sb", "Sb", "Sb", "Sb", "Sb", "Sb", "Al", "Al", "Al", "Al", "Al", "Al", "Sb", "Sb", "Sb", "Sb", "Sb", "Sb", "Ga", "Ga", "Ga", "Ga", "Ga", "Ga", "Sb", "Sb", "Sb", "Sb", "Sb", "Sb", "Al", "Al", "Al", "Al", "Al", "Al", "Sb", "Sb", "Sb", "Sb", "Sb", "Sb", "Ga", "Ga", "Ga", "Ga", "Ga", "Ga", "Sb", "Sb", "Sb", "Sb", "Sb", "Sb", "Al", "Al", "Al", "Al", "Al", "Al", "Sb", "Sb", "Sb", "Sb", "Sb", "Sb", "Ga", "Ga", "Ga", "Ga", "Ga", "Ga", "Sb", "Sb", "Sb", "Sb", "Sb", "Sb", "Ga", "Al", "Al", "Al", "Al", "Al", "Al", "Ni", "Ni", "Ni", "Ni", "Ni", "Ni", "Ni", "Ni", "Ni", "B", "Ni", "B", "B", "Ni", "Ni", "B", "B", "Ni", "B", "Ni", "Ni", "Ni", "Ni", "Ni", "Ni", "Ni", "Ni", "B", "B", "B", "B", "B", "B", "B", "Ni", "Ni", "Ni", "Ni", "Ni", "Ni", "Ni", "B", "B", "B", "B", "B", "B", "B", "Ni", "Ni", "Ni", "Ni", "Ni", "Ni", "Ni", "Ni", "Ni", "Ni", "Ni", "Ni", "Ni", "Ni", "B", "B", "B", "B", "B", "B", "B", "Ni", "Ni", "Ni", "Ni", "Ni", "Ni", "Ni", "B", "B", "B", "B", "B", "B", "B", "Ni", "Ni", "Ni", "Ni", "Ni", "Ni", "Ni", "B", "B", "B", "B", "B", "B", "B", "Ni", "Ni", "Ni", "Ni", "Ni", "Ni", "Ni", "Ni", "Ni", "Ni", "Ni", "Ni", "Ni", "Ni", "B", "B", "B", "B", "B", "B", "B"], "cartesian_positions_angstrom": [[-0.944, 1.368, -14.01], [-3.475, 15.043, -14.009], [-4.617, 8.892, -13.966], [-2.794, 5.126, -13.973], [0.319, 7.551, -13.972], [-6.533, 12.57, -13.984], [-1.569, 11.311, -13.931], [-6.592, 8.018, -13.713], [1.507, 9.275, -13.665], [-0.346, 13.029, -13.65], [0.292, 3.006, -13.624], [-5.337, 14.214, -13.611], [-1.602, 6.767, -13.528], [-3.438, 10.483, -13.432], [-5.113, 6.377, -13.409], [1.098, 11.4, -13.383], [2.921, 7.578, -13.403], [-0.175, 5.091, -13.376], [-6.925, 10.114, -13.362], [-3.943, 12.54, -13.322], [-2.042, 8.843, -13.286], [-2.491, 15.483, -12.352], [0.073, 1.684, -12.301], [-0.574, 11.8, -12.247], [0.015, 9.597, -12.246], [-3.821, 17.068, -12.26], [1.279, 8.021, -12.245], [-1.917, 13.365, -12.22], [1.854, 5.79, -12.201], [-1.839, 5.448, -12.199], [-5.6, 12.926, -12.149], [-3.71, 9.161, -12.078], [-1.268, 3.332, -12.095], [-5.642, 8.33, -11.91], [-3.09, 7.074, -11.986], [2.591, 9.563, -11.808], [-3.727, 4.687, -11.761], [-4.943, 10.835, -11.811], [-4.314, 14.593, -11.77], [1.304, 3.298, -11.788], [-0.46, 7.069, -11.727], [-2.299, 10.855, -11.667], [-0.07, 4.923, -10.837], [1.178, 11.227, -10.838], [-3.707, 12.573, -10.755], [-6.962, 9.842, -10.767], [2.951, 7.471, -10.76], [-5.434, 6.324, -10.7], [-1.787, 8.714, -10.715], [-4.07, 8.489, -10.079], [-0.49, 2.286, -9.65], [-3.589, 15.113, -9.272], [0.646, 6.973, -9.296], [-3.112, 6.162, -9.384], [-5.044, 10.747, -9.092], [-0.78, 10.958, -9.134], [-4.412, 4.466, -7.691], [-4.301, 8.484, -7.712], [-4.348, 13.073, -7.684], [0.008, -0.005, -7.822], [-0.006, 4.531, -7.826], [-0.03, 8.924, -7.602], [-2.179, 13.075, -6.152], [-6.537, 8.716, -6.152], [2.179, 4.358, -6.152], [2.179, 8.716, -6.152], [-2.179, 4.358, -6.152], [-2.179, 8.716, -6.152], [-2.179, 10.896, -4.608], [-6.537, 6.537, -4.608], [-6.537, 10.896, -4.608], [2.179, 6.537, -4.608], [-2.179, 2.179, -4.608], [-2.179, 6.537, -4.608], [0.0, 10.896, -3.064], [-4.358, 6.537, -3.064], [-4.358, 10.896, -3.064], [-4.358, 15.254, -3.064], [0.0, 2.179, -3.064], [0.0, 6.537, -3.064], [-4.358, 4.358, -1.532], [-4.358, 8.716, -1.532], [-4.358, 13.075, -1.532], [0.0, 0.0, -1.532], [0.0, 4.358, -1.532], [0.0, 8.716, -1.532], [-2.179, 13.075, 0.0], [-6.537, 8.716, 0.0], [2.179, 4.358, 0.0], [2.179, 8.716, 0.0], [-2.179, 4.358, 0.0], [-2.179, 8.716, 0.0], [-2.179, 10.896, 1.544], [-6.537, 6.537, 1.544], [-6.537, 10.896, 1.544], [2.179, 6.537, 1.544], [-2.179, 2.179, 1.544], [-2.179, 6.537, 1.544], [0.0, 10.896, 3.088], [-4.358, 6.537, 3.088], [-4.358, 10.896, 3.088], [-4.358, 15.254, 3.088], [0.0, 2.179, 3.088], [0.0, 6.537, 3.088], [-4.358, 4.358, 4.62], [-4.358, 8.716, 4.62], [-4.358, 13.075, 4.62], [0.0, 0.0, 4.62], [0.0, 4.358, 4.62], [0.0, 8.716, 4.62], [-2.179, 13.075, 6.152], [-6.537, 8.716, 6.152], [2.179, 4.358, 6.152], [2.179, 8.716, 6.152], [-2.179, 4.358, 6.152], [-2.179, 8.716, 6.152], [-2.181, 10.916, 7.666], [-6.563, 6.551, 7.74], [-6.516, 10.872, 7.734], [2.21, 6.567, 7.699], [-2.188, 2.142, 7.661], [-2.198, 6.531, 7.694], [-0.008, 10.746, 9.188], [0.009, 6.731, 9.192], [-0.047, 2.005, 9.218], [-4.286, 10.856, 9.287], [-4.357, 6.577, 9.308], [-4.384, 15.282, 9.336], [-0.12, 4.394, 10.33], [-4.218, 4.218, 10.596], [-3.283, 8.723, 10.706], [-4.442, 13.054, 10.81], [-0.683, 8.77, 10.95], [-8.475, 8.662, 11.056], [1.783, 3.738, 12.006], [-2.079, 4.706, 12.052], [2.134, 8.39, 12.506], [-5.555, 6.614, 12.884], [-1.148, 12.15, 12.978], [-4.189, 9.784, 13.108], [-3.829, 13.466, 13.134], [-0.113, 9.384, 13.529], [-7.909, 8.262, 13.562], [-2.839, 6.825, 13.651], [2.103, 5.744, 13.642], [-0.994, 2.874, 13.676], [-6.428, 10.92, 14.286], [-2.962, 11.44, 14.642], [-5.866, 8.653, 14.662], [2.027, 10.018, 14.669], [-4.222, 5.028, 14.68], [0.79, 4.03, 14.635], [-4.67, 15.158, 14.719], [-1.008, 7.594, 14.819], [-1.546, 5.036, 14.822], [1.59, 7.588, 14.98], [0.269, 5.972, 15.079], [-0.27, 11.224, 15.133], [-2.82, 3.381, 15.079], [3.463, 8.415, 15.12], [0.313, 1.326, 15.187], [-3.324, 8.737, 15.208], [-1.519, 9.552, 15.23], [-4.604, 7.053, 15.212], [-2.152, 15.01, 15.266], [-3.34, 13.39, 15.269], [-5.196, 12.714, 15.26], [-1.119, 3.019, 16.2], [-4.824, 10.434, 16.233], [-2.911, 6.606, 16.281], [1.992, 5.557, 16.248], [-7.905, 7.994, 16.296], [-1.694, 12.871, 16.328], [0.173, 9.176, 16.327], [-6.704, 9.634, 16.506], [0.092, 4.659, 16.488], [1.357, 10.84, 16.544], [3.215, 7.191, 16.551], [-3.668, 12.119, 16.593], [-4.873, 5.848, 16.59], [-1.759, 8.345, 16.654], [-7.135, 11.682, 16.733], [-3.412, 4.211, 16.839], [-2.218, 10.472, 16.852], [2.789, 9.225, 16.856], [-0.308, 6.704, 16.898], [-5.269, 7.992, 16.893], [-4.034, 14.285, 16.914], [-3.91, 10.886, 17.968], [2.95, 5.941, 17.961], [1.106, 9.641, 17.999], [-0.747, 13.373, 17.994], [-6.97, 8.407, 17.981], [-0.125, 3.416, 17.902], [-2.01, 7.128, 18.018], [-3.366, 8.806, 18.348], [-5.262, 12.575, 18.261], [1.602, 7.572, 18.327], [-0.272, 11.298, 18.31], [-2.111, 15.048, 18.339], [0.372, 1.346, 18.266], [-1.51, 5.07, 18.355], [-5.819, 10.08, 18.49], [1.042, 5.066, 18.46], [-0.834, 8.798, 18.563], [-2.734, 12.545, 18.551], [-4.576, 16.297, 18.527], [-2.066, 2.578, 18.46], [-3.928, 6.308, 18.519], [-5.271, 7.986, 18.877], [-7.167, 11.727, 18.766], [-0.309, 6.712, 18.884], [-2.185, 10.462, 18.856], [-4.053, 14.216, 18.879], [2.806, 9.232, 18.85], [-3.405, 4.221, 18.858], [-3.859, 10.838, 19.996], [2.974, 5.876, 19.978], [1.146, 9.651, 19.997], [-0.738, 13.36, 19.991], [-6.96, 8.393, 19.982], [-0.111, 3.42, 19.945], [-1.987, 7.12, 20.037], [-2.392, 9.222, 20.254], [-4.264, 12.955, 20.208], [2.584, 7.989, 20.215], [0.714, 11.726, 20.228], [-5.503, 6.739, 20.222], [-7.39, 10.48, 20.174], [-0.529, 5.485, 20.255], [-4.288, 8.375, 20.607], [-6.169, 12.096, 20.521], [0.679, 7.157, 20.57], [-1.188, 10.877, 20.562], [-3.049, 14.614, 20.569], [-0.549, 0.917, 20.557], [-2.445, 4.658, 20.605], [-4.434, 11.787, 21.646], [2.436, 6.817, 21.653], [0.56, 10.562, 21.676], [-1.282, 14.292, 21.678], [-7.521, 9.297, 21.665], [-0.691, 4.294, 21.669], [-2.559, 8.048, 21.715], [-5.645, 10.127, 22.088], [1.187, 5.151, 22.034], [-0.683, 8.888, 22.06], [-2.547, 12.624, 22.049], [-4.396, 16.359, 22.083], [-1.919, 2.661, 22.074], [-3.754, 6.402, 22.128], [-3.003, 10.062, 22.221], [-4.872, 13.799, 22.17], [1.977, 8.831, 22.175], [0.1, 12.575, 22.175], [-6.123, 7.587, 22.157], [0.726, 2.591, 22.132], [-1.13, 6.317, 22.225], [-4.261, 8.398, 22.633], [-6.139, 12.162, 22.532], [0.731, 7.202, 22.569], [-1.115, 10.925, 22.562], [-2.966, 14.662, 22.571], [-0.504, 0.948, 22.575], [-2.387, 4.676, 22.637]]}}, {"contact_face": "(001)", "contact_strains_percent": [-2.2, -4.8], "area_angstrom2": 114.0, "formula": "Al31B95Ga25Ni144Sb48", "electron_barrier_eV": 0.38, "hole_barrier_eV": 0.46, "interface_energy_J_per_m2": 0.99, "k_mesh": [4, 2, 1], "largest_force_eV_per_angstrom": 0.07, "relaxation_settled": true, "thickest_mixed_layer_angstrom": 0.9, "contact_atoms": 239, "contact_atoms_over_3.6_angstrom_from_the_semiconductors": 171, "structure_from_the_learned_potential": {"lattice_angstrom": [[4.358, 4.358, 0.0], [-13.075, 13.075, 0.0], [-3.942, 4.071, 42.941]], "species": ["Ni", "Ni", "Ni", "Ni", "Ni", "Ni", "Ni", "Ni", "B", "B", "B", "B", "B", "B", "B", "B", "Ni", "Ni", "Ni", "Ni", "Ni", "Ni", "Ni", "Ni", "B", "B", "B", "B", "B", "Ni", "B", "B", "Ni", "Ni", "B", "Ni", "Ni", "Ni", "Ni", "Ni", "Ni", "Ni", "Ni", "Ni", "Ni", "Ni", "Ni", "Ni", "Al", "Al", "Ga", "Al", "Al", "Al", "Al", "Al", "Sb", "Sb", "Sb", "Sb", "Sb", "Sb", "Ga", "Ga", "Ga", "Ga", "Ga", "Ga", "Sb", "Sb", "Sb", "Sb", "Sb", "Sb", "Al", "Al", "Al", "Al", "Al", "Al", "Sb", "Sb", "Sb", "Sb", "Sb", "Sb", "Ga", "Ga", "Ga", "Ga", "Ga", "Ga", "Sb", "Sb", "Sb", "Sb", "Sb", "Sb", "Al", "Al", "Al", "Al", "Al", "Al", "Sb", "Sb", "Sb", "Sb", "Sb", "Sb", "Ga", "Ga", "Ga", "Ga", "Ga", "Ga", "Sb", "Sb", "Sb", "Sb", "Sb", "Sb", "Al", "Al", "Al", "Al", "Al", "Al", "Sb", "Sb", "Sb", "Sb", "Sb", "Sb", "Ga", "Ga", "Ga", "Ga", "Ga", "Ga", "Sb", "Sb", "Sb", "Sb", "Sb", "Sb", "Ni", "Al", "Al", "Al", "Al", "Al", "Al", "Ni", "B", "Ni", "Ni", "Ni", "Ni", "Ni", "Ni", "Ni", "Ni", "Ni", "Ni", "Ni", "Ni", "Ni", "B", "B", "B", "B", "B", "Ni", "B", "Ni", "Ni", "Ni", "Ni", "Ni", "Ni", "Ni", "Ni", "B", "B", "B", "B", "B", "B", "B", "B", "Ni", "Ni", "Ni", "Ni", "Ni", "Ni", "Ni", "Ni", "B", "B", "B", "B", "B", "B", "B", "B", "Ni", "Ni", "Ni", "Ni", "Ni", "Ni", "Ni", "Ni", "Ni", "Ni", "Ni", "Ni", "Ni", "Ni", "Ni", "Ni", "B", "B", "B", "B", "B", "B", "B", "B", "Ni", "Ni", "Ni", "Ni", "Ni", "Ni", "Ni", "Ni", "B", "B", "B", "B", "B", "B", "B", "B", "Ni", "Ni", "Ni", "Ni", "Ni", "Ni", "Ni", "Ni", "B", "B", "B", "B", "B", "B", "B", "B", "Ni", "Ni", "Ni", "Ni", "Ni", "Ni", "Ni", "Ni", "Ni", "Ni", "Ni", "Ni", "Ni", "Ni", "Ni", "Ni", "B", "B", "B", "B", "B", "B", "B", "B", "Ni", "Ni", "Ni", "Ni", "Ni", "Ni", "Ni", "Ni", "B", "B", "B", "B", "B", "B", "B", "B", "Ni", "Ni", "Ni", "Ni", "Ni", "Ni", "Ni", "Ni", "B", "B", "B", "B", "B", "B", "B", "B", "Ni", "Ni", "Ni", "Ni", "Ni", "Ni", "Ni", "Ni", "Ni", "Ni", "Ni", "Ni", "Ni", "Ni", "Ni", "Ni", "B", "B", "B", "B", "B", "B", "B", "B"], "cartesian_positions_angstrom": [[-11.082, 12.06, -14.588], [-7.221, 12.686, -14.567], [2.558, 2.818, -14.522], [-7.8, 8.788, -14.511], [-4.004, 9.409, -14.502], [-1.214, 2.302, -14.466], [-4.521, 5.564, -14.471], [-0.684, 6.114, -14.448], [-9.014, 11.768, -14.258], [-8.521, 15.573, -14.153], [-1.966, 9.062, -14.104], [-2.503, 5.249, -14.09], [1.344, 5.766, -14.066], [0.781, 1.947, -14.042], [-5.774, 8.518, -14.057], [-5.217, 12.308, -14.04], [-9.415, 13.761, -13.943], [-3.35, 3.441, -13.847], [-2.86, 7.27, -13.842], [0.478, 3.981, -13.833], [-0.128, 0.166, -13.852], [-6.63, 6.729, -13.821], [-9.804, 9.991, -13.846], [-6.194, 10.553, -13.794], [-8.22, 12.541, -12.791], [-12.04, 12.087, -12.729], [-2.201, 2.306, -12.683], [-1.681, 6.163, -12.659], [1.613, 2.832, -12.654], [-7.527, 14.487, -12.696], [-4.976, 9.42, -12.623], [-5.494, 5.62, -12.609], [-0.928, 8.049, -12.548], [-1.455, 4.227, -12.538], [-8.786, 8.887, -12.536], [-4.255, 11.289, -12.443], [-11.33, 13.951, -12.443], [2.325, 4.71, -12.39], [-4.769, 7.476, -12.346], [-10.118, 11.904, -12.382], [-6.316, 12.502, -12.245], [-2.998, 9.238, -12.249], [-6.836, 8.691, -12.223], [-9.537, 15.717, -12.232], [-3.514, 5.421, -12.156], [-0.282, 2.142, -12.115], [0.287, 6.023, -12.102], [-8.152, 10.692, -11.943], [-9.312, 13.654, -11.163], [0.004, 0.094, -11.008], [0.62, 4.03, -10.96], [-2.552, 7.309, -10.942], [-6.626, 6.718, -10.895], [-6.059, 10.542, -10.889], [-2.926, 3.437, -10.909], [-5.984, 14.409, -10.878], [-0.382, 6.632, -9.33], [-0.659, 2.32, -9.308], [-8.371, 10.807, -9.247], [-4.475, 6.543, -9.274], [-8.249, 15.205, -9.245], [-4.215, 10.838, -9.073], [-4.343, 13.041, -7.657], [-8.71, 13.021, -7.702], [-0.009, 8.756, -7.693], [-4.354, 8.645, -7.644], [-0.014, 0.049, -7.752], [-0.008, 4.469, -7.717], [-6.537, 13.075, -6.152], [-10.896, 13.075, -6.152], [-2.179, 8.716, -6.152], [-6.537, 8.716, -6.152], [2.179, 4.358, -6.152], [-2.179, 4.358, -6.152], [-6.537, 10.896, -4.608], [-6.537, 15.254, -4.608], [-2.179, 6.537, -4.608], [-2.179, 10.896, -4.608], [2.179, 2.179, -4.608], [2.179, 6.537, -4.608], [-4.358, 10.896, -3.064], [-8.716, 10.896, -3.064], [0.0, 6.537, -3.064], [-4.358, 6.537, -3.064], [-8.716, 15.254, -3.064], [0.0, 2.179, -3.064], [-4.358, 13.075, -1.532], [-8.716, 13.075, -1.532], [0.0, 8.716, -1.532], [-4.358, 8.716, -1.532], [0.0, 0.0, -1.532], [0.0, 4.358, -1.532], [-6.537, 13.075, 0.0], [-10.896, 13.075, 0.0], [-2.179, 8.716, 0.0], [-6.537, 8.716, 0.0], [2.179, 4.358, 0.0], [-2.179, 4.358, 0.0], [-6.537, 10.896, 1.544], [-6.537, 15.254, 1.544], [-2.179, 6.537, 1.544], [-2.179, 10.896, 1.544], [2.179, 2.179, 1.544], [2.179, 6.537, 1.544], [-4.358, 10.896, 3.088], [-8.716, 10.896, 3.088], [0.0, 6.537, 3.088], [-4.358, 6.537, 3.088], [-8.716, 15.254, 3.088], [0.0, 2.179, 3.088], [-4.358, 13.075, 4.62], [-8.716, 13.075, 4.62], [0.0, 8.716, 4.62], [-4.358, 8.716, 4.62], [0.0, 0.0, 4.62], [0.0, 4.358, 4.62], [-6.537, 13.075, 6.152], [-10.896, 13.075, 6.152], [-2.179, 8.716, 6.152], [-6.537, 8.716, 6.152], [2.179, 4.358, 6.152], [-2.179, 4.358, 6.152], [-6.436, 10.888, 7.682], [-6.51, 15.259, 7.617], [-2.2, 6.524, 7.742], [-2.138, 10.891, 7.713], [2.136, 2.19, 7.66], [2.123, 6.54, 7.709], [-8.701, 15.275, 9.08], [-8.678, 10.924, 9.093], [-0.032, 2.219, 9.23], [-4.283, 10.841, 9.313], [-0.04, 6.54, 9.338], [-4.376, 6.466, 9.373], [-13.024, 13.055, 10.621], [-8.695, 13.115, 10.583], [-4.396, 13.145, 10.644], [-0.001, 4.335, 10.886], [-4.418, 8.649, 10.931], [-0.267, 8.65, 11.004], [-10.812, 13.098, 12.104], [-6.557, 13.32, 12.12], [2.367, 4.22, 12.245], [-6.688, 9.136, 12.24], [-2.163, 4.144, 12.749], [-2.959, 8.019, 13.205], [-0.466, 8.33, 13.284], [-10.636, 15.095, 13.832], [-11.042, 11.068, 13.797], [-7.118, 11.404, 13.826], [-3.113, 11.757, 14.016], [-1.577, 1.694, 14.09], [-0.651, 5.945, 14.238], [-3.295, 5.76, 14.6], [-0.903, 9.518, 14.814], [1.068, 7.568, 14.973], [-2.926, 9.779, 15.031], [-6.375, 13.396, 14.869], [-6.779, 9.438, 14.947], [-10.305, 13.013, 14.87], [3.233, 3.877, 14.956], [-0.735, 3.572, 15.14], [-8.523, 14.755, 15.218], [-5.367, 7.086, 15.43], [-8.973, 10.813, 15.226], [0.624, 1.275, 15.3], [-5.06, 11.232, 15.285], [-1.645, 7.697, 15.472], [-4.867, 9.211, 15.414], [-8.766, 8.817, 15.352], [-8.331, 12.753, 15.308], [-12.23, 12.333, 15.339], [1.283, 3.168, 15.438], [1.162, 5.1, 15.566], [-2.524, 4.655, 16.161], [-4.472, 4.806, 16.633], [-7.558, 7.766, 16.594], [-10.993, 11.177, 16.493], [-10.505, 15.062, 16.536], [-7.113, 11.646, 16.516], [-0.79, 5.442, 16.754], [-3.782, 8.345, 16.787], [-1.294, 1.537, 16.673], [-7.922, 9.797, 16.753], [-4.092, 10.327, 16.839], [-7.443, 13.685, 16.715], [-11.314, 13.221, 16.749], [2.284, 4.015, 16.899], [-1.519, 3.513, 17.094], [-4.847, 6.732, 17.312], [-1.097, 7.417, 17.314], [-5.422, 13.39, 17.169], [-2.805, 6.341, 17.434], [-9.285, 12.894, 17.153], [1.006, 7.073, 17.362], [-5.922, 9.551, 17.265], [-8.769, 16.751, 17.201], [0.467, 3.167, 17.307], [-2.176, 10.076, 17.445], [3.148, 4.827, 18.391], [-10.496, 14.055, 18.309], [-0.131, 8.111, 18.61], [-0.651, 4.3, 18.529], [-3.435, 11.274, 18.439], [-3.953, 7.505, 18.643], [-6.681, 14.57, 18.282], [-7.226, 10.734, 18.32], [0.64, 1.171, 18.852], [-8.636, 14.768, 18.807], [-2.619, 4.45, 19.006], [1.203, 5.021, 18.862], [-5.927, 7.669, 18.944], [-2.102, 8.224, 19.035], [-9.186, 10.941, 18.81], [-5.381, 11.482, 18.861], [-1.401, 2.413, 19.012], [2.404, 2.947, 18.876], [-4.707, 5.648, 19.188], [-0.866, 6.21, 19.141], [-7.974, 8.894, 18.874], [-4.174, 9.455, 19.107], [-11.227, 12.186, 18.811], [-7.423, 12.718, 18.806], [0.485, 3.125, 19.432], [-8.801, 16.719, 19.349], [-2.824, 6.37, 19.561], [1.014, 6.937, 19.488], [-6.141, 9.628, 19.39], [-2.32, 10.183, 19.515], [-9.369, 12.894, 19.31], [-5.572, 13.434, 19.322], [3.068, 4.765, 20.524], [-10.568, 14.032, 20.471], [-0.186, 8.037, 20.698], [-0.726, 4.218, 20.628], [-3.497, 11.363, 20.587], [-4.012, 7.516, 20.706], [-6.773, 14.582, 20.451], [-7.327, 10.783, 20.49], [-12.33, 13.132, 20.842], [-8.541, 13.69, 20.803], [-2.494, 3.313, 20.974], [1.318, 3.854, 20.914], [-5.821, 6.63, 20.97], [-1.966, 7.138, 21.025], [-9.105, 9.889, 20.808], [-5.287, 10.449, 20.853], [0.392, 2.089, 21.214], [-8.878, 15.724, 21.175], [-2.884, 5.36, 21.322], [0.944, 5.897, 21.249], [-6.15, 8.673, 21.249], [-2.336, 9.204, 21.317], [-9.435, 11.922, 21.166], [-5.626, 12.479, 21.193], [2.082, 4.701, 22.36], [-11.542, 13.96, 22.32], [-1.211, 8.009, 22.472], [-1.742, 4.17, 22.431], [-4.495, 11.267, 22.37], [-5.04, 7.467, 22.452], [-7.741, 14.512, 22.294], [-8.298, 10.709, 22.31], [-1.562, 2.215, 22.804], [2.249, 2.752, 22.796], [-4.845, 5.509, 22.888], [-1.02, 6.044, 22.829], [-8.125, 8.765, 22.834], [-4.309, 9.317, 22.886], [-11.38, 12.017, 22.793], [-7.577, 12.568, 22.802], [4.022, 4.514, 22.873], [-9.607, 13.782, 22.835], [0.748, 7.788, 23.004], [0.208, 3.966, 22.937], [-2.542, 11.086, 22.937], [-3.074, 7.26, 23.018], [-5.802, 14.339, 22.82], [-6.353, 10.538, 22.853], [0.391, 2.004, 23.333], [-8.882, 15.632, 23.32], [-2.891, 5.302, 23.405], [0.932, 5.823, 23.348], [-6.186, 8.604, 23.396], [-2.362, 9.144, 23.425], [-9.441, 11.831, 23.325], [-5.639, 12.398, 23.353], [2.069, 4.624, 24.476], [-11.552, 13.882, 24.479], [-1.221, 7.942, 24.558], [-1.744, 4.106, 24.519], [-4.516, 11.185, 24.514], [-5.058, 7.388, 24.555], [-7.746, 14.428, 24.454], [-8.312, 10.623, 24.473], [1.705, 6.674, 24.799], [1.16, 2.848, 24.813], [-1.59, 9.972, 24.906], [-2.129, 6.157, 24.854], [-4.857, 13.219, 24.852], [-5.407, 9.418, 24.898], [-8.098, 16.464, 24.811], [-8.654, 12.661, 24.81], [-0.612, 1.946, 25.135], [-9.871, 15.562, 25.146], [-3.897, 5.255, 25.201], [-0.082, 5.8, 25.141], [-7.179, 8.509, 25.196], [-3.361, 9.063, 25.217], [-10.418, 11.765, 25.159], [-6.623, 12.312, 25.174], [2.009, 3.621, 26.278], [-11.626, 12.903, 26.301], [-1.287, 6.917, 26.32], [-1.829, 3.086, 26.276], [-4.552, 10.196, 26.353], [-5.09, 6.379, 26.359], [-7.832, 13.453, 26.292], [-8.374, 9.647, 26.319], [3.853, 4.35, 26.746], [-9.776, 13.623, 26.78], [0.573, 7.636, 26.734], [0.045, 3.81, 26.668], [-2.683, 10.912, 26.771], [-3.231, 7.097, 26.765], [-5.96, 14.167, 26.774], [-6.503, 10.362, 26.777], [1.796, 5.583, 26.763], [1.255, 1.769, 26.855], [-1.468, 8.87, 26.899], [-2.011, 5.039, 26.831], [-4.747, 12.132, 26.875], [-5.286, 8.327, 26.901], [-8.002, 15.393, 26.786], [-8.556, 11.584, 26.835], [-0.706, 1.937, 27.256], [-9.94, 15.564, 27.322], [-3.949, 5.234, 27.323], [-0.15, 5.766, 27.254], [-7.247, 8.509, 27.32], [-3.417, 9.054, 27.34], [-10.502, 11.756, 27.314], [-6.713, 12.322, 27.315]]}, "structure_relaxed_in_r2scan": {"lattice_angstrom": [[4.358, 4.358, 0.0], [-13.075, 13.075, 0.0], [-3.935, 4.084, 42.932]], "species": ["Ni", "Ni", "Ni", "Ni", "Ni", "Ni", "Ni", "Ni", "B", "B", "B", "B", "B", "B", "B", "B", "Ni", "Ni", "Ni", "Ni", "Ni", "Ni", "Ni", "Ni", "B", "B", "B", "B", "B", "Ni", "B", "B", "Ni", "Ni", "B", "Ni", "Ni", "Ni", "Ni", "Ni", "Ni", "Ni", "Ni", "Ni", "Ni", "Ni", "Ni", "Ni", "Al", "Al", "Ga", "Al", "Al", "Al", "Al", "Al", "Sb", "Sb", "Sb", "Sb", "Sb", "Sb", "Ga", "Ga", "Ga", "Ga", "Ga", "Ga", "Sb", "Sb", "Sb", "Sb", "Sb", "Sb", "Al", "Al", "Al", "Al", "Al", "Al", "Sb", "Sb", "Sb", "Sb", "Sb", "Sb", "Ga", "Ga", "Ga", "Ga", "Ga", "Ga", "Sb", "Sb", "Sb", "Sb", "Sb", "Sb", "Al", "Al", "Al", "Al", "Al", "Al", "Sb", "Sb", "Sb", "Sb", "Sb", "Sb", "Ga", "Ga", "Ga", "Ga", "Ga", "Ga", "Sb", "Sb", "Sb", "Sb", "Sb", "Sb", "Al", "Al", "Al", "Al", "Al", "Al", "Sb", "Sb", "Sb", "Sb", "Sb", "Sb", "Ga", "Ga", "Ga", "Ga", "Ga", "Ga", "Sb", "Sb", "Sb", "Sb", "Sb", "Sb", "Ni", "Al", "Al", "Al", "Al", "Al", "Al", "Ni", "B", "Ni", "Ni", "Ni", "Ni", "Ni", "Ni", "Ni", "Ni", "Ni", "Ni", "Ni", "Ni", "Ni", "B", "B", "B", "B", "B", "Ni", "B", "Ni", "Ni", "Ni", "Ni", "Ni", "Ni", "Ni", "Ni", "B", "B", "B", "B", "B", "B", "B", "B", "Ni", "Ni", "Ni", "Ni", "Ni", "Ni", "Ni", "Ni", "B", "B", "B", "B", "B", "B", "B", "B", "Ni", "Ni", "Ni", "Ni", "Ni", "Ni", "Ni", "Ni", "Ni", "Ni", "Ni", "Ni", "Ni", "Ni", "Ni", "Ni", "B", "B", "B", "B", "B", "B", "B", "B", "Ni", "Ni", "Ni", "Ni", "Ni", "Ni", "Ni", "Ni", "B", "B", "B", "B", "B", "B", "B", "B", "Ni", "Ni", "Ni", "Ni", "Ni", "Ni", "Ni", "Ni", "B", "B", "B", "B", "B", "B", "B", "B", "Ni", "Ni", "Ni", "Ni", "Ni", "Ni", "Ni", "Ni", "Ni", "Ni", "Ni", "Ni", "Ni", "Ni", "Ni", "Ni", "B", "B", "B", "B", "B", "B", "B", "B", "Ni", "Ni", "Ni", "Ni", "Ni", "Ni", "Ni", "Ni", "B", "B", "B", "B", "B", "B", "B", "B", "Ni", "Ni", "Ni", "Ni", "Ni", "Ni", "Ni", "Ni", "B", "B", "B", "B", "B", "B", "B", "B", "Ni", "Ni", "Ni", "Ni", "Ni", "Ni", "Ni", "Ni", "Ni", "Ni", "Ni", "Ni", "Ni", "Ni", "Ni", "Ni", "B", "B", "B", "B", "B", "B", "B", "B"], "cartesian_positions_angstrom": [[-11.081, 12.072, -14.59], [-7.229, 12.702, -14.57], [2.55, 2.82, -14.535], [-7.798, 8.786, -14.509], [-4.008, 9.412, -14.516], [-1.214, 2.293, -14.457], [-4.524, 5.555, -14.485], [-0.686, 6.096, -14.443], [-9.015, 11.792, -14.277], [-8.515, 15.581, -14.168], [-1.974, 9.072, -14.129], [-2.513, 5.26, -14.115], [1.34, 5.771, -14.075], [0.783, 1.952, -14.044], [-5.786, 8.543, -14.087], [-5.236, 12.332, -14.105], [-9.408, 13.765, -13.937], [-3.349, 3.434, -13.844], [-2.846, 7.276, -13.861], [0.48, 3.975, -13.813], [-0.132, 0.168, -13.843], [-6.611, 6.729, -13.855], [-9.786, 10.003, -13.827], [-6.231, 10.569, -13.802], [-8.201, 12.532, -12.784], [-12.024, 12.081, -12.718], [-2.204, 2.304, -12.668], [-1.688, 6.172, -12.649], [1.62, 2.83, -12.636], [-7.534, 14.491, -12.7], [-4.982, 9.445, -12.639], [-5.503, 5.627, -12.608], [-0.938, 8.062, -12.551], [-1.467, 4.24, -12.547], [-8.768, 8.91, -12.506], [-4.245, 11.322, -12.6], [-11.338, 13.96, -12.466], [2.315, 4.726, -12.38], [-4.784, 7.498, -12.447], [-10.105, 11.922, -12.395], [-6.293, 12.527, -12.266], [-3.007, 9.248, -12.275], [-6.829, 8.702, -12.226], [-9.536, 15.738, -12.29], [-3.521, 5.442, -12.203], [-0.285, 2.156, -12.099], [0.284, 6.029, -12.095], [-8.136, 10.698, -11.894], [-9.321, 13.688, -11.172], [0.017, 0.073, -11.023], [0.612, 4.026, -10.956], [-2.615, 7.316, -10.955], [-6.649, 6.714, -10.913], [-5.99, 10.576, -10.928], [-3.025, 3.488, -10.96], [-5.976, 14.454, -10.88], [-0.44, 6.626, -9.336], [-0.731, 2.303, -9.321], [-8.312, 10.773, -9.235], [-4.516, 6.541, -9.253], [-8.203, 15.184, -9.223], [-4.212, 10.838, -9.046], [-4.352, 13.034, -7.648], [-8.71, 12.997, -7.71], [-0.0, 8.75, -7.702], [-4.355, 8.645, -7.638], [-0.008, 0.052, -7.744], [-0.005, 4.458, -7.728], [-6.537, 13.075, -6.152], [-10.896, 13.075, -6.152], [-2.179, 8.716, -6.152], [-6.537, 8.716, -6.152], [2.179, 4.358, -6.152], [-2.179, 4.358, -6.152], [-6.537, 10.896, -4.608], [-6.537, 15.254, -4.608], [-2.179, 6.537, -4.608], [-2.179, 10.896, -4.608], [2.179, 2.179, -4.608], [2.179, 6.537, -4.608], [-4.358, 10.896, -3.064], [-8.716, 10.896, -3.064], [0.0, 6.537, -3.064], [-4.358, 6.537, -3.064], [-8.716, 15.254, -3.064], [0.0, 2.179, -3.064], [-4.358, 13.075, -1.532], [-8.716, 13.075, -1.532], [0.0, 8.716, -1.532], [-4.358, 8.716, -1.532], [0.0, 0.0, -1.532], [0.0, 4.358, -1.532], [-6.537, 13.075, 0.0], [-10.896, 13.075, 0.0], [-2.179, 8.716, 0.0], [-6.537, 8.716, 0.0], [2.179, 4.358, 0.0], [-2.179, 4.358, 0.0], [-6.537, 10.896, 1.544], [-6.537, 15.254, 1.544], [-2.179, 6.537, 1.544], [-2.179, 10.896, 1.544], [2.179, 2.179, 1.544], [2.179, 6.537, 1.544], [-4.358, 10.896, 3.088], [-8.716, 10.896, 3.088], [0.0, 6.537, 3.088], [-4.358, 6.537, 3.088], [-8.716, 15.254, 3.088], [0.0, 2.179, 3.088], [-4.358, 13.075, 4.62], [-8.716, 13.075, 4.62], [0.0, 8.716, 4.62], [-4.358, 8.716, 4.62], [0.0, 0.0, 4.62], [0.0, 4.358, 4.62], [-6.537, 13.075, 6.152], [-10.896, 13.075, 6.152], [-2.179, 8.716, 6.152], [-6.537, 8.716, 6.152], [2.179, 4.358, 6.152], [-2.179, 4.358, 6.152], [-6.448, 10.884, 7.694], [-6.518, 15.258, 7.628], [-2.212, 6.524, 7.754], [-2.137, 10.893, 7.725], [2.127, 2.193, 7.673], [2.117, 6.539, 7.721], [-8.711, 15.262, 9.095], [-8.688, 10.906, 9.11], [-0.046, 2.227, 9.246], [-4.288, 10.836, 9.313], [-0.049, 6.533, 9.347], [-4.383, 6.456, 9.394], [-13.05, 13.052, 10.62], [-8.723, 13.095, 10.592], [-4.412, 13.125, 10.657], [-0.025, 4.342, 10.921], [-4.413, 8.651, 10.938], [-0.29, 8.634, 11.031], [-10.844, 13.087, 12.099], [-6.587, 13.318, 12.11], [2.349, 4.2, 12.25], [-6.696, 9.132, 12.226], [-2.163, 4.145, 12.811], [-2.975, 8.039, 13.222], [-0.468, 8.343, 13.314], [-10.611, 15.075, 13.825], [-11.028, 11.06, 13.798], [-7.096, 11.4, 13.83], [-3.116, 11.742, 13.992], [-1.553, 1.682, 14.074], [-0.646, 5.96, 14.237], [-3.335, 5.8, 14.61], [-0.925, 9.559, 14.828], [1.093, 7.556, 14.991], [-2.943, 9.8, 15.051], [-6.368, 13.388, 14.884], [-6.781, 9.432, 14.941], [-10.29, 12.996, 14.894], [3.254, 3.853, 14.969], [-0.69, 3.541, 15.14], [-8.502, 14.738, 15.231], [-5.38, 7.121, 15.446], [-8.96, 10.801, 15.25], [0.643, 1.249, 15.3], [-5.057, 11.232, 15.307], [-1.661, 7.725, 15.472], [-4.858, 9.221, 15.419], [-8.749, 8.814, 15.358], [-8.318, 12.747, 15.317], [-12.219, 12.327, 15.346], [1.294, 3.159, 15.417], [1.188, 5.086, 15.557], [-2.519, 4.678, 16.125], [-4.466, 4.795, 16.639], [-7.549, 7.747, 16.6], [-10.986, 11.166, 16.496], [-10.496, 15.055, 16.525], [-7.107, 11.633, 16.521], [-0.805, 5.454, 16.715], [-3.78, 8.349, 16.797], [-1.289, 1.535, 16.654], [-7.91, 9.773, 16.771], [-4.102, 10.326, 16.877], [-7.432, 13.667, 16.739], [-11.306, 13.209, 16.775], [2.299, 4.003, 16.909], [-1.53, 3.508, 17.056], [-4.85, 6.728, 17.313], [-1.075, 7.412, 17.298], [-5.41, 13.394, 17.181], [-2.805, 6.343, 17.424], [-9.274, 12.895, 17.17], [1.004, 7.023, 17.371], [-5.919, 9.545, 17.278], [-8.76, 16.751, 17.217], [0.467, 3.175, 17.292], [-2.174, 10.057, 17.452], [3.136, 4.843, 18.392], [-10.503, 14.066, 18.311], [-0.123, 8.129, 18.6], [-0.663, 4.316, 18.506], [-3.437, 11.277, 18.447], [-3.958, 7.523, 18.645], [-6.686, 14.581, 18.292], [-7.231, 10.742, 18.328], [0.629, 1.168, 18.86], [-8.646, 14.766, 18.82], [-2.619, 4.453, 19.002], [1.195, 5.005, 18.899], [-5.933, 7.666, 18.963], [-2.103, 8.219, 19.033], [-9.194, 10.94, 18.822], [-5.387, 11.479, 18.875], [-1.396, 2.429, 18.985], [2.408, 2.955, 18.848], [-4.702, 5.657, 19.174], [-0.859, 6.223, 19.105], [-7.966, 8.901, 18.863], [-4.172, 9.46, 19.123], [-11.217, 12.197, 18.802], [-7.411, 12.727, 18.796], [0.482, 3.118, 19.413], [-8.802, 16.72, 19.341], [-2.815, 6.37, 19.549], [1.022, 6.933, 19.478], [-6.146, 9.627, 19.388], [-2.319, 10.178, 19.512], [-9.365, 12.893, 19.303], [-5.568, 13.434, 19.316], [3.06, 4.783, 20.521], [-10.574, 14.049, 20.467], [-0.202, 8.046, 20.678], [-0.739, 4.244, 20.611], [-3.5, 11.38, 20.589], [-4.022, 7.52, 20.703], [-6.775, 14.595, 20.451], [-7.33, 10.794, 20.494], [-12.348, 13.157, 20.837], [-8.555, 13.711, 20.798], [-2.512, 3.338, 20.963], [1.296, 3.884, 20.903], [-5.84, 6.649, 20.968], [-1.986, 7.162, 21.023], [-9.118, 9.904, 20.808], [-5.296, 10.461, 20.848], [0.386, 2.104, 21.203], [-8.883, 15.732, 21.168], [-2.892, 5.37, 21.313], [0.935, 5.914, 21.251], [-6.149, 8.681, 21.257], [-2.347, 9.212, 21.319], [-9.438, 11.928, 21.158], [-5.625, 12.482, 21.188], [2.095, 4.703, 22.358], [-11.532, 13.959, 22.32], [-1.202, 8.009, 22.468], [-1.728, 4.171, 22.42], [-4.485, 11.257, 22.379], [-5.031, 7.462, 22.462], [-7.732, 14.508, 22.298], [-8.29, 10.705, 22.319], [-1.568, 2.213, 22.818], [2.24, 2.748, 22.798], [-4.854, 5.504, 22.901], [-1.031, 6.041, 22.843], [-8.137, 8.756, 22.84], [-4.319, 9.308, 22.906], [-11.39, 12.012, 22.8], [-7.588, 12.563, 22.813], [4.034, 4.524, 22.848], [-9.599, 13.791, 22.812], [0.76, 7.798, 22.966], [0.221, 3.978, 22.898], [-2.535, 11.091, 22.927], [-3.066, 7.266, 23.003], [-5.795, 14.346, 22.801], [-6.346, 10.545, 22.842], [0.384, 2.014, 23.32], [-8.892, 15.639, 23.303], [-2.9, 5.304, 23.396], [0.925, 5.829, 23.34], [-6.197, 8.61, 23.386], [-2.37, 9.15, 23.421], [-9.451, 11.837, 23.308], [-5.645, 12.402, 23.334], [2.083, 4.617, 24.46], [-11.542, 13.881, 24.467], [-1.207, 7.929, 24.545], [-1.725, 4.094, 24.5], [-4.514, 11.174, 24.511], [-5.056, 7.377, 24.553], [-7.742, 14.426, 24.443], [-8.312, 10.614, 24.463], [1.73, 6.654, 24.794], [1.174, 2.84, 24.802], [-1.566, 9.948, 24.91], [-2.103, 6.132, 24.845], [-4.842, 13.202, 24.851], [-5.387, 9.398, 24.905], [-8.085, 16.459, 24.798], [-8.642, 12.649, 24.8], [-0.599, 1.931, 25.132], [-9.865, 15.559, 25.137], [-3.883, 5.24, 25.198], [-0.065, 5.79, 25.138], [-7.175, 8.49, 25.189], [-3.351, 9.039, 25.216], [-10.42, 11.761, 25.146], [-6.622, 12.298, 25.158], [2.013, 3.634, 26.27], [-11.63, 12.918, 26.299], [-1.285, 6.923, 26.317], [-1.826, 3.096, 26.273], [-4.544, 10.191, 26.362], [-5.085, 6.377, 26.366], [-7.831, 13.461, 26.288], [-8.369, 9.649, 26.321], [3.853, 4.348, 26.764], [-9.778, 13.618, 26.77], [0.575, 7.629, 26.742], [0.049, 3.807, 26.664], [-2.683, 10.894, 26.788], [-3.236, 7.081, 26.789], [-5.958, 14.158, 26.755], [-6.502, 10.348, 26.775], [1.813, 5.594, 26.738], [1.265, 1.78, 26.835], [-1.454, 8.873, 26.879], [-1.992, 5.05, 26.797], [-4.737, 12.129, 26.845], [-5.276, 8.323, 26.884], [-7.99, 15.404, 26.756], [-8.544, 11.59, 26.795], [-0.696, 1.936, 27.248], [-9.936, 15.558, 27.296], [-3.929, 5.217, 27.319], [-0.132, 5.76, 27.246], [-7.241, 8.494, 27.303], [-3.406, 9.035, 27.334], [-10.491, 11.756, 27.28], [-6.706, 12.315, 27.282]]}}, {"contact_face": "(110)", "contact_strains_percent": [-0.4, -6.6], "area_angstrom2": 114.0, "formula": "Al31B94Ga24Ni128Sb48", "electron_barrier_eV": 0.53, "hole_barrier_eV": 0.32, "interface_energy_J_per_m2": 1.31, "k_mesh": [4, 2, 1], "largest_force_eV_per_angstrom": 0.063, "relaxation_settled": true, "thickest_mixed_layer_angstrom": 0.0, "contact_atoms": 222, "contact_atoms_over_3.6_angstrom_from_the_semiconductors": 159, "structure_from_the_learned_potential": {"lattice_angstrom": [[8.716, 0.0, 0.0], [0.0, 13.075, 0.0], [1.738, -6.152, 42.05]], "species": ["Ni", "Ni", "Ni", "Ni", "B", "B", "B", "B", "Ni", "Ni", "Ni", "Ni", "Ni", "Ni", "Ni", "Ni", "Ni", "Ni", "Ni", "Ni", "B", "B", "B", "B", "B", "B", "B", "B", "B", "B", "B", "B", "B", "B", "Ni", "B", "Ni", "Ni", "Ni", "Ni", "B", "Ni", "Ni", "Ni", "Ni", "Ni", "B", "B", "Ni", "B", "Ni", "Ni", "Ni", "Ni", "Ni", "Al", "Al", "Al", "Al", "Al", "Al", "Sb", "Sb", "Sb", "Sb", "Sb", "Sb", "Ga", "Ga", "Ga", "Ga", "Ga", "Ga", "Sb", "Sb", "Sb", "Sb", "Sb", "Sb", "Al", "Al", "Al", "Al", "Al", "Al", "Sb", "Sb", "Sb", "Sb", "Sb", "Sb", "Ga", "Ga", "Ga", "Ga", "Ga", "Ga", "Sb", "Sb", "Sb", "Sb", "Sb", "Sb", "Al", "Al", "Al", "Al", "Al", "Al", "Sb", "Sb", "Sb", "Sb", "Sb", "Sb", "Ga", "Ga", "Ga", "Ga", "Ga", "Ga", "Sb", "Sb", "Sb", "Sb", "Sb", "Sb", "Al", "Al", "Al", "Al", "Al", "Al", "Sb", "Sb", "Sb", "Sb", "Sb", "Sb", "Ga", "Ga", "Ga", "Ga", "Ga", "Ga", "Sb", "Sb", "Sb", "Sb", "Sb", "Sb", "Al", "Al", "Al", "Al", "Al", "Al", "Al", "Ni", "Ni", "Ni", "Ni", "Ni", "B", "B", "B", "Ni", "Ni", "Ni", "Ni", "Ni", "B", "Ni", "Ni", "Ni", "Ni", "Ni", "Ni", "B", "B", "B", "B", "B", "B", "B", "B", "B", "B", "B", "B", "B", "B", "B", "Ni", "Ni", "Ni", "Ni", "Ni", "Ni", "Ni", "Ni", "Ni", "Ni", "Ni", "Ni", "B", "B", "B", "B", "Ni", "Ni", "Ni", "Ni", "Ni", "Ni", "Ni", "Ni", "B", "B", "B", "B", "Ni", "Ni", "Ni", "Ni", "Ni", "Ni", "Ni", "Ni", "Ni", "Ni", "Ni", "Ni", "B", "B", "B", "B", "B", "B", "B", "B", "B", "B", "B", "B", "B", "B", "B", "B", "Ni", "Ni", "Ni", "Ni", "Ni", "Ni", "Ni", "Ni", "Ni", "Ni", "Ni", "Ni", "B", "B", "B", "B", "Ni", "Ni", "Ni", "Ni", "Ni", "Ni", "Ni", "Ni", "B", "B", "B", "B", "Ni", "Ni", "Ni", "Ni", "Ni", "Ni", "Ni", "Ni", "Ni", "Ni", "Ni", "Ni", "B", "B", "B", "B", "B", "B", "B", "B", "B", "B", "B", "B", "B", "B", "B", "B", "Ni", "Ni", "Ni", "Ni", "Ni", "Ni", "Ni", "Ni", "Ni", "Ni", "Ni", "Ni", "B", "B", "B", "B", "Ni", "Ni", "Ni", "Ni"], "cartesian_positions_angstrom": [[0.693, 0.606, -14.964], [5.094, 7.16, -14.935], [7.279, 3.885, -14.917], [2.914, 10.415, -14.954], [1.252, 9.32, -14.768], [3.449, 6.065, -14.701], [5.664, 2.767, -14.641], [7.791, 12.596, -14.642], [1.182, 3.352, -14.593], [7.713, 6.579, -14.514], [3.345, 13.056, -14.546], [5.53, 9.831, -14.465], [0.656, 11.302, -14.308], [5.03, 4.786, -14.258], [2.855, 8.029, -14.294], [1.539, 5.975, -14.246], [3.749, 2.697, -14.256], [7.23, 1.524, -14.141], [8.083, 9.216, -14.177], [5.906, 12.49, -14.15], [2.153, 1.531, -14.049], [6.484, 8.082, -13.897], [-0.055, 4.843, -13.868], [4.292, 11.336, -13.862], [2.915, 4.541, -13.692], [0.761, 7.819, -13.631], [7.282, 11.055, -13.584], [5.121, 1.28, -13.578], [5.902, 6.52, -13.082], [8.043, 3.286, -13.054], [1.539, 13.062, -13.062], [3.754, 9.757, -13.082], [2.334, 2.957, -12.906], [0.217, 6.293, -12.783], [1.67, 9.631, -12.847], [6.702, 9.508, -12.735], [5.954, 3.095, -12.67], [8.176, 12.803, -12.635], [0.703, 1.864, -12.675], [3.781, 6.342, -12.693], [4.496, 12.788, -12.8], [7.301, 5.131, -12.386], [5.119, 8.357, -12.379], [2.93, 11.679, -12.369], [3.167, 1.17, -12.29], [1.158, 4.427, -12.27], [0.998, 11.549, -12.28], [5.342, 4.983, -12.235], [7.569, 7.697, -12.186], [3.121, 8.282, -12.205], [5.378, 10.912, -12.136], [3.66, 3.987, -11.837], [8.124, 10.474, -11.754], [1.344, 7.57, -11.626], [5.584, 0.83, -11.605], [7.582, 1.868, -11.257], [6.809, 12.139, -10.651], [6.017, 6.577, -10.752], [2.496, 5.791, -10.649], [1.919, 2.644, -10.662], [1.932, 10.127, -10.612], [8.639, 6.794, -9.554], [4.337, 10.794, -9.548], [4.421, 2.043, -9.694], [8.618, 10.912, -9.069], [8.709, 2.333, -8.936], [4.288, 6.417, -8.822], [0.023, 0.072, -7.603], [8.704, 4.644, -7.71], [8.683, 8.676, -7.656], [4.309, -0.075, -7.868], [4.408, 4.074, -7.693], [4.371, 8.804, -7.698], [6.537, 13.075, -6.152], [6.537, 4.358, -6.152], [6.537, 8.716, -6.152], [2.179, 0.0, -6.152], [2.179, 4.358, -6.152], [2.179, 8.716, -6.152], [6.537, 10.896, -4.608], [6.537, 2.179, -4.608], [6.537, 6.537, -4.608], [2.179, 10.896, -4.608], [2.179, 2.179, -4.608], [2.179, 6.537, -4.608], [0.0, 10.896, -3.064], [8.716, 2.179, -3.064], [8.716, 6.537, -3.064], [4.358, 10.896, -3.064], [4.358, 2.179, -3.064], [4.358, 6.537, -3.064], [0.0, 0.0, -1.532], [8.716, 4.358, -1.532], [8.716, 8.716, -1.532], [4.358, 0.0, -1.532], [4.358, 4.358, -1.532], [4.358, 8.716, -1.532], [6.537, 13.075, 0.0], [6.537, 4.358, 0.0], [6.537, 8.716, 0.0], [2.179, 0.0, 0.0], [2.179, 4.358, 0.0], [2.179, 8.716, 0.0], [6.537, 10.896, 1.544], [6.537, 2.179, 1.544], [6.537, 6.537, 1.544], [2.179, 10.896, 1.544], [2.179, 2.179, 1.544], [2.179, 6.537, 1.544], [0.0, 10.896, 3.088], [8.716, 2.179, 3.088], [8.716, 6.537, 3.088], [4.358, 10.896, 3.088], [4.358, 2.179, 3.088], [4.358, 6.537, 3.088], [0.0, 0.0, 4.62], [8.716, 4.358, 4.62], [8.716, 8.716, 4.62], [4.358, 0.0, 4.62], [4.358, 4.358, 4.62], [4.358, 8.716, 4.62], [6.537, 13.075, 6.152], [6.537, 4.358, 6.152], [6.537, 8.716, 6.152], [2.179, 0.0, 6.152], [2.179, 4.358, 6.152], [2.179, 8.716, 6.152], [6.558, 10.906, 7.661], [6.491, 2.188, 7.754], [6.54, 6.522, 7.663], [2.146, 10.9, 7.672], [2.176, 2.177, 7.744], [2.201, 6.53, 7.656], [4.36, 10.933, 9.147], [0.022, 6.443, 9.16], [4.369, 6.493, 9.198], [8.704, 10.962, 9.233], [8.695, 2.207, 9.31], [4.318, 2.177, 9.377], [0.061, 8.657, 10.553], [4.62, 8.737, 10.575], [4.226, 12.968, 10.854], [8.654, 0.041, 10.878], [0.024, 4.397, 10.884], [4.319, 4.435, 10.9], [2.339, 8.799, 12.026], [6.718, 8.632, 12.216], [6.423, 12.872, 12.423], [6.544, 4.379, 12.384], [2.067, 12.945, 12.425], [2.141, 4.588, 12.572], [5.812, 2.095, 13.631], [2.446, 2.204, 13.704], [3.625, 7.106, 13.918], [7.272, 10.624, 13.959], [1.614, 10.589, 13.976], [6.412, 6.564, 14.042], [0.934, 7.618, 14.058], [2.054, 5.707, 15.048], [6.372, 12.453, 15.202], [4.234, 2.513, 15.316], [0.005, 9.296, 15.411], [4.688, 5.436, 15.584], [7.013, 8.219, 15.627], [4.743, 11.364, 15.646], [0.384, 4.772, 15.617], [7.136, 4.718, 15.644], [0.285, 11.873, 15.686], [2.462, 8.699, 15.707], [5.026, 7.98, 15.71], [0.638, 1.404, 15.718], [2.585, 1.494, 15.744], [6.776, 2.076, 15.759], [2.809, 11.197, 15.906], [8.47, 6.767, 15.938], [6.298, 10.069, 16.093], [1.905, 3.464, 16.08], [4.127, 0.193, 16.133], [3.374, 6.85, 16.175], [7.802, 0.305, 16.203], [5.598, 3.609, 16.181], [8.537, 3.259, 16.341], [2.006, -0.028, 16.422], [4.206, 9.84, 16.433], [6.415, 6.603, 16.431], [2.884, 5.284, 16.96], [7.283, 11.811, 17.023], [5.128, 2.04, 17.105], [0.797, 8.6, 17.132], [5.881, 5.051, 17.248], [3.699, 8.309, 17.286], [8.072, 1.762, 17.292], [1.492, 11.569, 17.363], [0.808, 5.118, 17.59], [7.377, 8.35, 17.613], [4.29, 3.919, 17.62], [8.704, 10.395, 17.657], [5.169, 11.614, 17.669], [3.018, 1.85, 17.68], [2.123, 7.151, 17.677], [6.486, 0.583, 17.682], [4.669, 6.58, 17.878], [0.295, 0.029, 17.92], [6.857, 3.334, 17.904], [2.433, 9.811, 17.958], [0.198, 7.054, 18.038], [2.369, 3.815, 18.04], [4.564, 0.517, 18.078], [6.776, 10.341, 18.077], [7.28, 5.97, 18.282], [5.123, 9.232, 18.298], [0.74, 2.716, 18.301], [2.924, 12.502, 18.328], [2.932, 5.379, 19.186], [5.107, 2.122, 19.212], [0.723, 8.628, 19.236], [7.286, 11.909, 19.227], [7.838, 7.507, 19.508], [1.306, 4.274, 19.488], [5.676, 10.783, 19.52], [3.493, 0.988, 19.524], [3.413, 8.08, 19.612], [5.566, 4.81, 19.593], [1.204, 11.352, 19.612], [7.748, 1.549, 19.6], [5.916, 7.486, 19.88], [8.097, 4.235, 19.879], [3.751, 10.761, 19.897], [1.563, 0.965, 19.879], [0.724, 6.269, 19.96], [2.895, 3.017, 19.967], [7.25, 9.531, 19.984], [5.087, 12.813, 19.982], [4.364, 6.318, 20.146], [6.546, 3.061, 20.147], [2.186, 9.588, 20.137], [0.007, 12.866, 20.149], [5.092, 9.306, 20.49], [7.263, 6.044, 20.486], [2.907, 12.584, 20.495], [0.726, 2.783, 20.471], [3.82, 4.744, 20.976], [6.006, 1.481, 20.995], [1.651, 8.011, 20.992], [8.178, 11.28, 21.0], [4.552, 7.742, 21.336], [6.725, 4.482, 21.324], [2.368, 11.012, 21.329], [0.186, 1.213, 21.321], [8.194, 7.781, 21.536], [1.643, 4.517, 21.521], [6.018, 11.048, 21.549], [3.836, 1.25, 21.534], [2.988, 6.568, 21.583], [5.169, 3.305, 21.588], [0.809, 9.837, 21.584], [7.348, 0.034, 21.59], [5.527, 5.997, 21.885], [7.703, 2.731, 21.88], [3.344, 9.261, 21.884], [1.161, 12.532, 21.879], [1.06, 6.522, 21.984], [3.239, 3.264, 21.977], [7.604, 9.785, 22.004], [5.424, -0.012, 21.995], [5.992, 8.68, 22.297], [8.163, 5.418, 22.289], [3.812, 11.95, 22.284], [1.627, 2.149, 22.271], [3.787, 4.823, 23.145], [5.968, 1.553, 23.155], [1.601, 8.089, 23.146], [8.143, 11.352, 23.158], [-0.014, 6.984, 23.447], [2.163, 3.718, 23.418], [6.531, 10.242, 23.463], [4.347, 0.444, 23.437], [4.251, 7.513, 23.563], [6.428, 4.248, 23.563], [2.065, 10.783, 23.551], [8.604, 0.984, 23.556], [6.787, 6.936, 23.873], [0.247, 3.67, 23.856], [4.607, 10.196, 23.862], [2.422, 0.4, 23.843], [1.576, 5.725, 23.886], [3.754, 2.453, 23.873], [8.122, 8.988, 23.924], [5.937, 12.251, 23.901], [5.226, 5.762, 24.118], [7.404, 2.498, 24.117], [3.042, 9.029, 24.102], [0.86, 12.302, 24.104], [5.96, 8.756, 24.474], [8.134, 5.491, 24.461], [3.765, 12.028, 24.435], [1.588, 2.22, 24.429], [4.684, 4.189, 24.934], [6.865, 0.928, 24.945], [2.488, 7.452, 24.933], [0.316, 10.725, 24.959], [5.405, 7.18, 25.311], [7.585, 3.924, 25.295], [3.218, 10.46, 25.288], [1.032, 0.656, 25.28], [0.319, 7.219, 25.478], [2.486, 3.96, 25.426], [6.883, 10.485, 25.487], [4.69, 0.703, 25.442], [3.829, 6.008, 25.532], [6.033, 2.752, 25.555], [1.657, 9.28, 25.53], [8.206, 12.549, 25.55], [6.394, 5.436, 25.859], [8.564, 2.181, 25.853], [4.195, 8.691, 25.842], [2.005, 11.981, 25.82], [1.89, 5.967, 25.912], [4.088, 2.708, 25.887], [8.463, 9.225, 25.972], [6.28, 12.526, 25.916], [6.858, 8.102, 26.283], [0.291, 4.845, 26.276], [4.682, 11.402, 26.208], [2.48, 1.574, 26.218]]}, "structure_relaxed_in_r2scan": {"lattice_angstrom": [[8.716, 0.0, 0.0], [0.0, 13.075, 0.0], [1.782, -6.176, 42.061]], "species": ["Ni", "Ni", "Ni", "Ni", "B", "B", "B", "B", "Ni", "Ni", "Ni", "Ni", "Ni", "Ni", "Ni", "Ni", "Ni", "Ni", "Ni", "Ni", "B", "B", "B", "B", "B", "B", "B", "B", "B", "B", "B", "B", "B", "B", "Ni", "B", "Ni", "Ni", "Ni", "Ni", "B", "Ni", "Ni", "Ni", "Ni", "Ni", "B", "B", "Ni", "B", "Ni", "Ni", "Ni", "Ni", "Ni", "Al", "Al", "Al", "Al", "Al", "Al", "Sb", "Sb", "Sb", "Sb", "Sb", "Sb", "Ga", "Ga", "Ga", "Ga", "Ga", "Ga", "Sb", "Sb", "Sb", "Sb", "Sb", "Sb", "Al", "Al", "Al", "Al", "Al", "Al", "Sb", "Sb", "Sb", "Sb", "Sb", "Sb", "Ga", "Ga", "Ga", "Ga", "Ga", "Ga", "Sb", "Sb", "Sb", "Sb", "Sb", "Sb", "Al", "Al", "Al", "Al", "Al", "Al", "Sb", "Sb", "Sb", "Sb", "Sb", "Sb", "Ga", "Ga", "Ga", "Ga", "Ga", "Ga", "Sb", "Sb", "Sb", "Sb", "Sb", "Sb", "Al", "Al", "Al", "Al", "Al", "Al", "Sb", "Sb", "Sb", "Sb", "Sb", "Sb", "Ga", "Ga", "Ga", "Ga", "Ga", "Ga", "Sb", "Sb", "Sb", "Sb", "Sb", "Sb", "Al", "Al", "Al", "Al", "Al", "Al", "Al", "Ni", "Ni", "Ni", "Ni", "Ni", "B", "B", "B", "Ni", "Ni", "Ni", "Ni", "Ni", "B", "Ni", "Ni", "Ni", "Ni", "Ni", "Ni", "B", "B", "B", "B", "B", "B", "B", "B", "B", "B", "B", "B", "B", "B", "B", "Ni", "Ni", "Ni", "Ni", "Ni", "Ni", "Ni", "Ni", "Ni", "Ni", "Ni", "Ni", "B", "B", "B", "B", "Ni", "Ni", "Ni", "Ni", "Ni", "Ni", "Ni", "Ni", "B", "B", "B", "B", "Ni", "Ni", "Ni", "Ni", "Ni", "Ni", "Ni", "Ni", "Ni", "Ni", "Ni", "Ni", "B", "B", "B", "B", "B", "B", "B", "B", "B", "B", "B", "B", "B", "B", "B", "B", "Ni", "Ni", "Ni", "Ni", "Ni", "Ni", "Ni", "Ni", "Ni", "Ni", "Ni", "Ni", "B", "B", "B", "B", "Ni", "Ni", "Ni", "Ni", "Ni", "Ni", "Ni", "Ni", "B", "B", "B", "B", "Ni", "Ni", "Ni", "Ni", "Ni", "Ni", "Ni", "Ni", "Ni", "Ni", "Ni", "Ni", "B", "B", "B", "B", "B", "B", "B", "B", "B", "B", "B", "B", "B", "B", "B", "B", "Ni", "Ni", "Ni", "Ni", "Ni", "Ni", "Ni", "Ni", "Ni", "Ni", "Ni", "Ni", "B", "B", "B", "B", "Ni", "Ni", "Ni", "Ni"], "cartesian_positions_angstrom": [[0.68, 0.621, -14.93], [5.084, 7.16, -14.9], [7.251, 3.906, -14.886], [2.899, 10.431, -14.92], [1.245, 9.331, -14.772], [3.424, 6.081, -14.714], [5.649, 2.777, -14.648], [7.775, 12.6, -14.659], [1.176, 3.348, -14.566], [7.736, 6.605, -14.499], [3.374, 13.103, -14.531], [5.562, 9.86, -14.45], [0.621, 11.317, -14.3], [4.978, 4.794, -14.241], [2.826, 8.046, -14.288], [1.523, 5.982, -14.242], [3.735, 2.691, -14.24], [7.218, 1.535, -14.144], [8.071, 9.227, -14.202], [5.891, 12.498, -14.162], [2.14, 1.535, -14.034], [6.492, 8.096, -13.906], [-0.062, 4.858, -13.858], [4.297, 11.34, -13.858], [2.89, 4.529, -13.715], [0.746, 7.807, -13.631], [7.277, 11.048, -13.609], [5.131, 1.273, -13.598], [5.889, 6.542, -13.061], [8.043, 3.298, -13.048], [1.493, 13.08, -12.997], [3.738, 9.777, -13.061], [2.315, 2.928, -12.879], [0.22, 6.278, -12.737], [1.634, 9.647, -12.854], [6.696, 9.502, -12.717], [5.929, 3.108, -12.685], [8.123, 12.798, -12.633], [0.68, 1.842, -12.656], [3.754, 6.361, -12.691], [4.486, 12.784, -12.789], [7.271, 5.14, -12.398], [5.121, 8.362, -12.394], [2.9, 11.693, -12.412], [3.151, 1.147, -12.254], [1.132, 4.399, -12.272], [0.972, 11.544, -12.27], [5.323, 4.997, -12.221], [7.573, 7.722, -12.166], [3.128, 8.318, -12.184], [5.375, 10.942, -12.086], [3.646, 3.994, -11.869], [8.116, 10.463, -11.738], [1.361, 7.592, -11.632], [5.593, 0.81, -11.613], [7.55, 1.945, -11.239], [6.826, 12.144, -10.612], [6.005, 6.611, -10.758], [2.47, 5.765, -10.658], [1.93, 2.662, -10.659], [1.985, 10.075, -10.618], [8.626, 6.811, -9.57], [4.372, 10.79, -9.53], [4.439, 2.015, -9.694], [8.646, 10.896, -9.079], [8.716, 2.327, -8.932], [4.274, 6.407, -8.839], [0.028, 0.053, -7.608], [8.707, 4.65, -7.714], [8.685, 8.669, -7.657], [4.311, -0.069, -7.861], [4.418, 4.072, -7.692], [4.379, 8.789, -7.688], [6.537, 13.075, -6.152], [6.537, 4.358, -6.152], [6.537, 8.716, -6.152], [2.179, 0.0, -6.152], [2.179, 4.358, -6.152], [2.179, 8.716, -6.152], [6.537, 10.896, -4.608], [6.537, 2.179, -4.608], [6.537, 6.537, -4.608], [2.179, 10.896, -4.608], [2.179, 2.179, -4.608], [2.179, 6.537, -4.608], [0.0, 10.896, -3.064], [8.716, 2.179, -3.064], [8.716, 6.537, -3.064], [4.358, 10.896, -3.064], [4.358, 2.179, -3.064], [4.358, 6.537, -3.064], [0.0, 0.0, -1.532], [8.716, 4.358, -1.532], [8.716, 8.716, -1.532], [4.358, 0.0, -1.532], [4.358, 4.358, -1.532], [4.358, 8.716, -1.532], [6.537, 13.075, 0.0], [6.537, 4.358, 0.0], [6.537, 8.716, 0.0], [2.179, 0.0, 0.0], [2.179, 4.358, 0.0], [2.179, 8.716, 0.0], [6.537, 10.896, 1.544], [6.537, 2.179, 1.544], [6.537, 6.537, 1.544], [2.179, 10.896, 1.544], [2.179, 2.179, 1.544], [2.179, 6.537, 1.544], [0.0, 10.896, 3.088], [8.716, 2.179, 3.088], [8.716, 6.537, 3.088], [4.358, 10.896, 3.088], [4.358, 2.179, 3.088], [4.358, 6.537, 3.088], [0.0, 0.0, 4.62], [8.716, 4.358, 4.62], [8.716, 8.716, 4.62], [4.358, 0.0, 4.62], [4.358, 4.358, 4.62], [4.358, 8.716, 4.62], [6.537, 13.075, 6.152], [6.537, 4.358, 6.152], [6.537, 8.716, 6.152], [2.179, 0.0, 6.152], [2.179, 4.358, 6.152], [2.179, 8.716, 6.152], [6.56, 10.903, 7.664], [6.49, 2.191, 7.769], [6.542, 6.523, 7.67], [2.148, 10.898, 7.679], [2.174, 2.174, 7.752], [2.192, 6.531, 7.659], [4.365, 10.93, 9.149], [0.021, 6.439, 9.171], [4.359, 6.483, 9.192], [8.699, 10.957, 9.243], [8.696, 2.2, 9.318], [4.31, 2.175, 9.394], [0.015, 8.649, 10.563], [4.585, 8.72, 10.559], [4.22, 12.956, 10.863], [8.633, 0.029, 10.88], [0.027, 4.39, 10.889], [4.296, 4.444, 10.912], [2.313, 8.797, 12.03], [6.663, 8.632, 12.221], [6.41, 12.881, 12.434], [6.529, 4.369, 12.361], [2.048, 12.917, 12.414], [2.128, 4.571, 12.607], [5.769, 2.114, 13.613], [2.447, 2.163, 13.713], [3.6, 7.114, 13.93], [7.276, 10.602, 13.956], [1.611, 10.601, 13.946], [6.421, 6.534, 14.044], [0.906, 7.644, 14.066], [2.024, 5.696, 15.063], [6.374, 12.431, 15.188], [4.216, 2.505, 15.335], [0.004, 9.322, 15.448], [4.677, 5.435, 15.584], [7.008, 8.231, 15.635], [4.744, 11.352, 15.639], [0.358, 4.761, 15.619], [7.124, 4.728, 15.661], [0.27, 11.885, 15.657], [2.472, 8.684, 15.697], [5.02, 7.982, 15.705], [0.629, 1.38, 15.691], [2.571, 1.483, 15.741], [6.743, 2.064, 15.743], [2.798, 11.191, 15.892], [8.438, 6.768, 15.916], [6.306, 10.068, 16.111], [1.868, 3.441, 16.096], [4.105, 0.166, 16.137], [3.352, 6.862, 16.172], [7.777, 0.314, 16.192], [5.581, 3.621, 16.17], [8.52, 3.229, 16.263], [2.001, -0.044, 16.381], [4.199, 9.829, 16.388], [6.394, 6.591, 16.411], [2.89, 5.312, 16.984], [7.273, 11.834, 17.051], [5.118, 2.06, 17.124], [0.814, 8.63, 17.149], [5.864, 5.041, 17.259], [3.697, 8.314, 17.281], [8.057, 1.765, 17.262], [1.482, 11.575, 17.349], [0.841, 5.153, 17.576], [7.415, 8.382, 17.609], [4.284, 3.918, 17.654], [8.705, 10.42, 17.682], [5.185, 11.631, 17.667], [3.038, 1.853, 17.673], [2.134, 7.177, 17.719], [6.482, 0.597, 17.705], [4.656, 6.585, 17.874], [0.267, 0.021, 17.906], [6.821, 3.308, 17.892], [2.443, 9.83, 17.943], [0.204, 7.067, 18.042], [2.361, 3.817, 18.029], [4.558, 0.517, 18.077], [6.769, 10.348, 18.087], [7.273, 5.99, 18.248], [5.115, 9.239, 18.28], [0.717, 2.727, 18.263], [2.916, 12.501, 18.313], [2.935, 5.375, 19.203], [5.101, 2.118, 19.239], [0.736, 8.641, 19.256], [7.291, 11.909, 19.255], [7.85, 7.516, 19.499], [1.308, 4.274, 19.472], [5.681, 10.789, 19.515], [3.49, 0.994, 19.52], [3.421, 8.094, 19.632], [5.576, 4.82, 19.603], [1.204, 11.36, 19.625], [7.756, 1.562, 19.621], [5.926, 7.472, 19.872], [8.099, 4.223, 19.856], [3.754, 10.754, 19.895], [1.558, 0.954, 19.854], [0.72, 6.268, 19.96], [2.883, 3.014, 19.97], [7.242, 9.526, 19.991], [5.072, 12.81, 19.983], [4.358, 6.33, 20.144], [6.538, 3.074, 20.154], [2.182, 9.606, 20.144], [0.002, 12.88, 20.156], [5.108, 9.291, 20.456], [7.287, 6.028, 20.448], [2.922, 12.572, 20.468], [0.738, 2.768, 20.433], [3.804, 4.764, 21.01], [5.994, 1.506, 21.03], [1.639, 8.035, 21.024], [8.166, 11.3, 21.036], [4.558, 7.73, 21.34], [6.734, 4.478, 21.325], [2.372, 11.006, 21.344], [0.192, 1.208, 21.33], [8.205, 7.788, 21.544], [1.65, 4.521, 21.518], [6.031, 11.057, 21.551], [3.848, 1.256, 21.535], [2.986, 6.58, 21.604], [5.172, 3.324, 21.618], [0.807, 9.853, 21.611], [7.345, 0.049, 21.606], [5.529, 5.993, 21.882], [7.704, 2.737, 21.882], [3.352, 9.261, 21.886], [1.166, 12.535, 21.876], [1.064, 6.522, 21.99], [3.244, 3.266, 21.984], [7.606, 9.785, 22.016], [5.428, -0.012, 22.002], [5.988, 8.681, 22.276], [8.162, 5.418, 22.268], [3.814, 11.95, 22.27], [1.629, 2.149, 22.251], [3.808, 4.821, 23.182], [5.987, 1.547, 23.186], [1.619, 8.087, 23.173], [8.159, 11.356, 23.188], [0.006, 6.98, 23.444], [2.181, 3.717, 23.413], [6.548, 10.241, 23.46], [4.363, 0.445, 23.435], [4.268, 7.509, 23.578], [6.448, 4.251, 23.588], [2.08, 10.788, 23.567], [8.622, 0.982, 23.571], [6.808, 6.923, 23.868], [0.268, 3.654, 23.844], [4.626, 10.178, 23.856], [2.443, 0.38, 23.844], [1.588, 5.718, 23.885], [3.758, 2.441, 23.875], [8.133, 8.983, 23.928], [5.943, 12.242, 23.905], [5.24, 5.77, 24.134], [7.413, 2.505, 24.133], [3.053, 9.035, 24.11], [0.871, 12.31, 24.117], [5.993, 8.737, 24.45], [8.17, 5.471, 24.433], [3.797, 12.007, 24.417], [1.62, 2.198, 24.406], [4.69, 4.209, 24.983], [6.866, 0.947, 24.991], [2.494, 7.47, 24.976], [0.316, 10.741, 25.006], [5.432, 7.17, 25.322], [7.616, 3.907, 25.306], [3.24, 10.444, 25.301], [1.059, 0.638, 25.298], [0.351, 7.223, 25.479], [2.526, 3.964, 25.421], [6.909, 10.486, 25.492], [4.72, 0.707, 25.447], [3.852, 6.023, 25.579], [6.054, 2.764, 25.605], [1.673, 9.291, 25.558], [8.218, 12.561, 25.583], [6.419, 5.424, 25.864], [8.581, 2.166, 25.853], [4.209, 8.682, 25.846], [2.022, 11.965, 25.827], [1.912, 5.968, 25.917], [4.111, 2.704, 25.899], [8.484, 9.224, 25.989], [6.292, 12.519, 25.93], [6.888, 8.092, 26.267], [0.322, 4.838, 26.248], [4.694, 11.388, 26.202], [2.503, 1.573, 26.205]]}}], "notes_on_the_results": {"notes": ["the search could add or remove atoms at the chemical potentials given, as if from a reservoir, and the interface energy includes what that gained; had the two crystals been their only source, with pure elements left over or the alloy's proportions shifted, the same cells would give 1.39 J/m², or less if those elements reacted in turn", "along (001) this ordered alloy is a stack of pure planes, and the search tried only three of each face's four endings, so which parent compound's layer meets the contact, and a surplus of up to a plane, may come from that limit or from only a slight preference"]}, "run_times": ["structure search with the learned potential PET-MAD, 3 runs (265 to 343 atoms): 1,348 to 2,573 s each on 16 vCPUs (AMD EPYC, Intel Xeon).", "r²SCAN relaxation in our DFT code, 3 runs (265 to 343 atoms): 361 to 566 s each on 60 vCPUs (AMD EPYC, Intel Xeon).", "r²SCAN single point in our DFT code (265 atoms): 799 s on 60 vCPUs (AMD EPYC).", "r²SCAN single point in our DFT code, 2 runs (325 to 343 atoms): 464 to 504 s each on 60 vCPUs (AMD EPYC)."]}